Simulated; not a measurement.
{"formula": "MnPd", "space_group": "P4/mmm", "property": "an error bar on a formation energy", "method": {"name": "BEEF-vdW's ensemble, starting from the crystal as relaxed in r²SCAN", "program": "VASP 6.6.1", "settings": {"compare": "elements"}, "run_in": "BEEF-vdW", "as_run": ["Energies in BEEF-vdW, by VASP. Each spread is one standard deviation over its ensemble of functionals, with the structures and densities held.", "The crystal was relaxed again in BEEF-vdW, from its ground state's magnetic order, and its volume grew by 3.7%."], "by_quantity": ["formation energy: BEEF-vdW, with its ensemble's spread"], "in_general": "The crystal, its elements and competing phases are relaxed in BEEF-vdW, a trained functional with an ensemble of variants (Wellendorff et al., 2012). Of our 124 nonmagnetic compounds, 65% had a measured enthalpy within one spread. BEEF-vdW's formation enthalpies were 0.18 eV per atom too shallow for insulators, 0.12 for carbides, nitrides and borides, and about right for intermetallics. The spread misses errors that all variants share, as in NiO. VASP gives the energies, their parts, forces and stresses, and ASE makes the ensemble's members from the parts. Our own scripts step the structures to their minima, take differences between phases, and work out the members' spread and shares."}, "notes": ["Energies in BEEF-vdW, by VASP. Each spread is one standard deviation over its ensemble of functionals, with the structures and densities held.", "It wasn't set against any competing phase.", "All the ensemble's functionals are GGAs, so its spread leaves out what a U or exact exchange would do to d or f electrons with moments. Our 124 test compounds had no moments."], "structure": {"cell": {"a": 2.847, "c": 3.626}, "sites": [["Mn", "1a", 0, 0, 0], ["Pd", "1d", 0.5, 0.5, 0.5]], "relaxed_in": "r²SCAN", "starting_structure": "a calculated one from the Materials Project"}, "values": {"formation_energy_in_BEEF-vdW_in_eV_per_atom": -0.381, "spread_of_the_formation_energy_over_BEEF-vdW's_ensemble_in_eV_per_atom": 0.179}, "notes_on_the_results": {"notes": ["The crystal was relaxed again in BEEF-vdW, from its ground state's magnetic order, and its volume grew by 3.7%.", "Formation energy: −0.381 eV per atom, with a spread of 0.179, from α-Mn (space group I-43m, taken as ferrimagnetic, unlike the real metal) and fcc Pd (space group Fm-3m, ferromagnetic in BEEF-vdW, unlike the real metal)."], "on_the_method": {"uncertainty_of_the_calculation": {"formation energy": "0.18 eV per atom"}}}, "run_times": {"this_calculation": ["VASP, BEEF-vdW single point (4 atoms, 5×5×5 k-mesh, spin-polarised, light settings): 28 s on 16 vCPUs (AMD EPYC).", "The learned potential PET-OMat, finite-difference Hessian to precondition DFT's relaxation, 2 runs (4 atoms): 7 s each on 4 vCPUs (AMD EPYC).", "VASP, BEEF-vdW relaxation, 2 runs (4 atoms, spin-polarised, 4 steps): 2.9 min (320 k-points) and 5.8 min (1,764 k-points) on 16 vCPUs (Intel Xeon).", "VASP, BEEF-vdW single point with its error ensemble, 2 runs (spin-polarised): 48 s (1 atom, 19×19×19 k-mesh) and 2.3 min (4 atoms, 1,764 k-points) on 16 vCPUs (AMD EPYC).", "VASP, BEEF-vdW single point with its error ensemble (29 atoms, 6×6×6 k-mesh, spin-polarised): 30 min on 32 vCPUs (AMD EPYC).", "Together these used 19 vCPU-hours."]}}